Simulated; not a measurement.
{"formula": "TiN", "space_group": "Fm-3m", "property": "sound speeds, the Debye temperature, and rough estimates of the thermal conductivity", "method": {"name": "Christoffel's equation for sound, starting from the crystal as relaxed in BLYP", "program": "dft", "run_in": "BLYP", "by_quantity": ["Debye temperature, longitudinal speed of sound, transverse speed of sound: BLYP, from the elastic constants"], "in_general": "The elastic constants, from strained cells in the ground state's own method, give the speeds and the Debye temperature. Cahill's model gives the conductivity of a glass, and Slack's formula a rough one for the crystal, with no scattering calculated and the anharmonicity guessed from Poisson's ratio. In our test on 51 measured crystals, with r²SCAN's elastic constants, Slack's was typically off by a factor of 2.6, either way. The ground state's own program gives the stresses. Our own scripts fit the elastic constants to them, and apply the published formulas."}, "values": {"longitudinal_sound_speed_of_a_polycrystal_in_km/s": 9.7, "shear_sound_speed_of_a_polycrystal_in_km/s": 5.77, "Debye_mean_of_the_sound_speeds_in_km/s": 6.38, "highest_sound_speed_in_any_direction_in_km/s": 9.98, "lowest_sound_speed_in_any_direction_in_km/s": 5.55, "acoustic_impedance_of_a_polycrystal_in_MRayl": 50.3, "Debye_temperature_from_the_elastic_constants_in_K": 885, "least_lattice_thermal_conductivity_at_300_K_by_Cahill's_model_in_W/(m_K)": 1.66, "lattice_thermal_conductivity_at_300_K_by_Slack's_formula_in_W/(m_K)": null}, "structure": {"cell": {"a": 4.294}, "sites": [["Ti", "4a", 0, 0, 0], ["N", "4b", 0.5, 0.5, 0.5]], "relaxed_in": "BLYP", "starting_structure": "a measured one from the Crystallography Open Database"}, "notes_on_the_results": {"notes": ["Sound, from the elastic constants by the DFT code's BLYP: in a polycrystal 9.70 km/s lengthwise and 5.77 in shear, from a bulk modulus of 258 GPa, a shear modulus of 173 GPa and a density of 5.19 g/cm³. Its acoustic impedance is 50.3 MRayl.", "The three waves' speeds in km/s are 9.98, 5.55 and 5.55 along a. Over all directions they range from 5.55 to 9.98.", "Debye temperature: 885 K, from a mean speed of 6.38 km/s, which is over the single crystal's directions and weights the slowest waves most.", "Cahill's model gives 1.66 W/(m K) at 300 K for the conductivity that its lattice would have as a glass, which is roughly the least that it could have.", "In BLYP it is a metal, whose electrons carry and scatter heat, so Slack's estimate is left out."]}, "run_times": {"this_calculation": ["BLYP relaxation in a fixed cell for the elastic constants, 2 runs (2 atoms, 27×27×27 k-mesh, 1 step): 3 to 5 s each on 16 vCPUs (Intel Xeon)."]}}